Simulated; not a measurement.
{"formula": "RbNaTe5", "space_group": "Cm", "property": "band gap", "method": {"name": "HSE06, without phonons or spin–orbit coupling, but for the values that name the coupling", "program": "our DFT code", "known_error": "In our tests on 27 semiconductors to which it gave under 1 eV, HSE06 missed the measured gap by 0.2 eV on average."}, "notes": ["The change that spin–orbit coupling makes to the gap is from HSE06 made self-consistent with it.", "Coordinates of k are in the reciprocal axes of the conventional cell.", "The remaining notes are on the crystal's structure and ground state.", "The ground state's two gaps alone don't show whether spin–orbit coupling has inverted the bands."], "values": {"band_gap_eV": 0.47, "gap_type": "indirect", "valence_top_at": "Γ", "conduction_bottom_at": "zone-boundary point k = (0, 0, 0.5)", "least_direct_gap_eV": 0.72, "least_direct_gap_at": "zone-boundary point k = (0, 0, 0.5)", "band_gap_with_spin_orbit_eV": 0.44, "least_direct_gap_with_spin_orbit_eV": 0.62}, "structure": {"cell": {"a": 11.088, "b": 8.968, "c": 5.65, "beta": 114.85}, "sites": [["Rb", "2a", 0, 0, 0], ["Na", "2a", 0.4104, 0, 0.7673], ["Te", "2a", 0.6897, 0, 0.344], ["Te", "4b", 0.087, 0.2616, 0.5844], ["Te", "4b", 0.2797, 0.2411, 0.0973]], "relaxed_in": "r²SCAN+rVV10", "starting_structure": "a calculated one from the Open Quantum Materials Database"}, "ground_state": {"method": "r²SCAN+rVV10", "program": "our DFT code", "energy_above_hull_meV_per_atom": 56, "band_gap_eV": 0.15, "band_gap_with_spin_orbit_eV": 0.14, "magnetic_order": "none"}, "repeats": [{"of": "relaxation and ground state", "report": ["VASP relaxed RbNaTe₅ again in r²SCAN+rVV10, from our DFT code's structure but with its own starting spins, with VASP's own PAW files and energies of the elements. Our DFT code's values are in brackets.", "It has space group Cm, with a = 11.093 Å (11.088 Å), b = 9.010 Å (8.968 Å), c = 5.653 Å (5.650 Å), β = 114.27° (114.85°), and no atom shifted by more than 0.072 Å within the cell.", "Formation energy: −0.530 eV per atom (−0.529).", "Volume: 36.79 Å³ per atom (36.41).", "Gap in HSE06: 0.52 eV (0.47).", "Gap in r²SCAN+rVV10: 0.19 eV (0.15).", "For the gap, VASP ran HSE06 on a coarse k-mesh. Its gap is corrected by the change in our DFT code's from that mesh to the ground state's, which is −0.01 eV."], "run_times": {"this_calculation": ["The learned potential PET-OMat, finite-difference Hessian to precondition DFT's relaxation, 2 runs (7 atoms): 9 to 11 s each on 4 vCPUs (AMD EPYC).", "Our DFT code, HSE06 single point with band energies (7 atoms, 12 k-points, bands at 2 k-points): 11 s on 16 vCPUs (Intel Xeon)."]}}], "run_times": {"this_property": ["Our DFT code, HSE06 single point with band energies, 6 runs (7 atoms): from 17 s (36 k-points, bands at 5 k-points) to 77 s (75 k-points, bands at 9 k-points) on 16 vCPUs, summing to 3.6 min.", "Our DFT code, HSE06+SOC single point with band energies, 3 runs (7 atoms, 36 k-points): from 2.2 min (bands at 1 k-point) to 3.9 min (bands at 7 k-points) on 16 vCPUs (AMD EPYC), summing to 9.0 min.", "Together these used 3.4 vCPU-hours."]}}